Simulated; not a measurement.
{"formula": "LaSi3N5", "space_group": "P2_12_12_1", "property": "relaxed structure and formation energy", "method": {"name": "r²SCAN", "program": "dft", "known_error": "On compounds other than oxides and halides in our tests, it missed measured formation enthalpies by 0.06 eV per atom and volumes by 1.6% on average. Its competing phases and elements may have used any of our builds. Put on one zero, their energies agreed within 0.13 meV per atom in nine of ten, but about one magnetic run in fifty ended in another state."}, "notes": ["A learned potential took the relaxation's first steps, and DFT finished it. No distortion of lower symmetry was looked for, except any that an order of spins or orbitals brings, so the crystal may be unstable against one.", "The hull is built from a list of measured and predicted phases of these elements, in the same method. Most of those were relaxed by a learned potential and then loosely by DFT, which in a few left the potential's cell as it was.", "A label such as Si1 counts that element's sites, in the structure's order.", "The formation energy is relative to double hcp La, diamond Si and N₂ molecules.", "Our list of phases has no other structure of this formula, so none was compared.", "The gap in r²SCAN is typically 20 to 30% too narrow, by our tests."], "values": {"formation_energy_eV_per_atom": -1.477, "energy_above_hull_meV_per_atom": 0, "cohesive_energy_eV_per_atom": 6.13, "band_gap_eV": 3.7, "gap_is_direct": false, "least_direct_gap_eV": 3.84, "density_g_per_cm3": 4.56, "volume_Å3_per_atom": 11.87, "magnetic_order": "none", "dimensions_of_bonding": 3, "is_polar": false, "nearest_neighbours_Å": {"Si–N": 1.68, "La–N": 2.43}, "neighbours": {"La": "9 N at 2.43 to 3.13 Å and 5 Si at 3.23 to 3.44 Å [1 more N at 3.57 Å]", "Si1": "4 N at 1.69 to 1.80 Å, 4 Si at 2.90 to 3.08 Å and 2 La at 3.23 and 3.27 Å [SiN₄ tetrahedron, angles 106 to 114°]", "Si2 and Si3": "4 N at 1.68 to 1.77 Å [SiN₄ tetrahedron, angles 101 to 120°]", "N1": "2 Si at 1.68 and 1.69 Å (158° apart) and 2 La at 2.58 and 2.88 Å", "N2 and N3": "2 Si at 1.69 to 1.71 Å (117 to 130° apart) and 2 La at 2.43 to 2.85 Å", "N4": "3 Si (2 at 1.77 and 1 at 1.80 Å) and 2 La at 3.12 and 3.13 Å", "N5": "3 Si (1 at 1.75 and 2 at 1.77 Å) and 1 La at 2.87 Å"}, "lowest_mixture_of_other_formulas": [{"formula": "La3Si6N11", "space_group": "P4bm", "share_of_atoms": 0.741, "formation_energy_eV_per_atom": -1.529, "structure_is_from": "the Materials Project"}, {"formula": "Si3N4", "space_group": "P6_3/m", "share_of_atoms": 0.259, "formation_energy_eV_per_atom": -1.283, "structure_is_from": "the Materials Project"}], "energy_above_that_mixture_meV_per_atom": -12}, "structure": {"cell": {"a": 4.813, "b": 7.849, "c": 11.308}, "sites": [["La", "4a", 0.0033, 0.0592, 0.1686], ["Si", "4a", 0.0092, 0.1624, 0.8404], ["Si", "4a", 0.0194, 0.2935, 0.5834], ["Si", "4a", 0.0184, 0.4676, 0.0414], ["N", "4a", 0.0387, 0.3421, 0.9218], ["N", "4a", 0.158, 0.2071, 0.7068], ["N", "4a", 0.1673, 0.3896, 0.1667], ["N", "4a", 0.1793, 0.9826, 0.9081], ["N", "4a", 0.1963, 0.6517, 0.9924]], "relaxed_in": "r²SCAN", "before_relaxation": {"source": "a calculated one from the Materials Project", "space_group": "P2_12_12_1", "cell": {"a": 4.812, "b": 7.848, "c": 11.305}, "sites": [["La", "4a", 0.0039, 0.0592, 0.1689], ["Si", "4a", 0.0103, 0.1623, 0.8403], ["Si", "4a", 0.0183, 0.2934, 0.5833], ["Si", "4a", 0.0198, 0.4674, 0.0413], ["N", "4a", 0.0406, 0.3418, 0.9218], ["N", "4a", 0.1582, 0.2069, 0.7065], ["N", "4a", 0.1683, 0.3893, 0.1667], ["N", "4a", 0.1807, 0.9824, 0.9079], ["N", "4a", 0.1978, 0.6515, 0.9922]]}}, "measured": ["The measured optical gap is 4.5 eV, as the onset of absorption, at an unstated temperature, by diffuse reflectance, taken here to be of the form with space group P2_12_12_1 (quoted by ten Kate et al., Journal of Materials Chemistry C, 2017).", "The measured lowest 4f–5d absorption of dilute Ce³⁺ in this crystal is 3.56 eV (assessed by Dorenbos, Journal of Materials Chemistry C, 2023).", "The measured Stokes shift of dilute Ce³⁺ in this crystal is 0.55 eV (assessed by Dorenbos, Journal of Materials Chemistry C, 2023).", "The measured higher 5d–4f emission band of dilute Ce³⁺ in this crystal is 3.01 eV, from the absorption and Stokes shift (assessed by Dorenbos, Journal of Materials Chemistry C, 2023)."], "notes_on_the_results": {"notes": ["Through its 9 N, La shares edges with 2 La and 7 Si, and corners with 4 La and 7 Si. Through its 4 N, Si1 shares edges with 3 La, and corners with 2 La and 5 Si (Si–N–Si 112 to 158°). Through its 4 N, Si2 shares an edge with 1 La, and corners with 4 La and 7 Si (Si–N–Si 113 to 132°). Through its 4 N, Si3 shares edges with 3 La, and corners with 1 La and 6 Si (Si–N–Si 112 to 158°).", "The relaxed crystal is itself among the listed phases, one from the Materials Project, and the Materials Project or the COD lists a sample in its space group.", "No moments survive from a start with parallel spins.", "The band gap is indirect, from Γ to the zone-boundary point k = (0, 0.5, 0). The least direct gap lies at a point near k = (0.14, 0, 0). Here k is in the reciprocal axes of the conventional cell."]}, "run_times": {"relaxation_and_ground_state": ["The learned potential PET-MAD, first guess at the structure, which DFT may not use (36 atoms): 14 s on 4 vCPUs (AMD EPYC).", "r²SCAN single point (36 atoms, 24 k-points, spin-polarised): 41 s on 4 vCPUs (AMD EPYC).", "r²SCAN single point (36 atoms, 96 k-points): 14 s on 16 vCPUs (AMD EPYC).", "r²SCAN relaxation (36 atoms, 24 k-points, 5 steps): 17 s on 16 vCPUs (AMD EPYC).", "r²SCAN single point with band energies, 2 runs (36 atoms, 24 k-points): 19 s (bands at 35 k-points) and 29 s (bands at 62 k-points) on 16 vCPUs (AMD EPYC).", "r²SCAN single point with band energies (36 atoms, 24 k-points, bands at 6 k-points): 21 s on 4 vCPUs (AMD EPYC).", "Together these used 26 vCPU-minutes."]}}